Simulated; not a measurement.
{"formula": "NaAl11O17", "space_group": "P6_3/mmc", "property": "relaxed structure and ground state", "method": {"name": "r²SCAN+D4", "program": "dft", "in_general": "The crystal is relaxed with density functional theory in a plane-wave PAW code, using r²SCAN+D4, with spin. That is r²SCAN, a meta-GGA functional, with the D4 correction for dispersion forces. DFT starts from a learned potential's guess (PET-MAD or PET-OMat) where that lies near the starting structure, and from the starting structure too where the guess goes far. A few collinear magnetic orders are tried wherever a moment survives, and the relaxation keeps the starting symmetry unless such an order lowers it. All this is at 0 K, for perfectly ordered crystals, without zero-point energy, spin–orbit coupling or a Hubbard U. D4 adds an attraction between pairs of atoms, whose strength goes by their elements, their numbers of neighbours and their estimated charges, and a term for triples. For many elements the pairs' strength can change abruptly with the number of neighbours, which put steps of up to 40 meV per atom in the energies of their measured crystals as we scaled the cells. Such steps turned up with Be, Na, Mg, K, Ca, Cr, Mn, Fe, Co, Ni, Rb, Sr, Tc, Ru, Pd, In, Sn, Cs, Ba, Eu, Re, Os, Tl and Pb, though seldom with some of them. Smaller ones, of up to about 7 meV per atom, also turned up with some of the other elements, most often Mo and W.", "caveats": ["Real β-alumina has extra Na and O, disordered in its conducting planes. This is the ideal NaAl₁₁O₁₇."]}, "notes": ["The dispersion term of r²SCAN+D4 can change abruptly with an atom's number of neighbours. As we scaled measured crystals' cells, this put steps of up to 18 meV per atom in the energies of some with Na. We didn't check this crystal or its elements' references for such a step. One could make its cell and energy wrong."], "values": {"volume_Å3_per_atom": 10.49, "density_g_per_cm3": 3.23, "formation_energy_eV_per_atom": -3.263, "band_gap_eV": 5.48, "least_direct_gap_eV": 5.48, "magnetic_order": "none"}, "structure": {"cell": {"a": 5.584, "c": 22.527}, "sites": [["Na", "2c", "1/3", "2/3", 0.25], ["Al", "2a", 0, 0, 0], ["Al", "4f", "1/3", "2/3", 0.5248], ["Al", "4f", "1/3", "2/3", 0.6755], ["Al", "12k", 0.1674, 0.3348, 0.1068], ["O", "2d", "1/3", "2/3", 0.75], ["O", "4e", 0, 0, 0.1416], ["O", "4f", "1/3", "2/3", 0.0553], ["O", "12k", 0.1571, 0.3142, 0.5498], ["O", "12k", 0.4967, 0.9934, 0.146]], "relaxed_in": "r²SCAN+D4", "starting_structure": "a calculated one from the Materials Project", "before_relaxation": {"space_group": "P6_3/mmc", "cell": {"a": 5.591, "c": 22.546}, "sites": [["Na", "2c", "1/3", "2/3", 0.25], ["Al", "2a", 0, 0, 0], ["Al", "4f", "1/3", "2/3", 0.525], ["Al", "4f", "1/3", "2/3", 0.6754], ["Al", "12k", 0.1675, 0.335, 0.1068], ["O", "2d", "1/3", "2/3", 0.75], ["O", "4e", 0, 0, 0.1415], ["O", "4f", "1/3", "2/3", 0.0554], ["O", "12k", 0.1571, 0.3142, 0.5499], ["O", "12k", 0.4968, 0.9936, 0.1459]]}}, "notes_on_the_results": {"notes": ["Relaxed NaAl₁₁O₁₇: space group P6_3/mmc, 58 atoms in the primitive cell, 10.49 Å³ per atom, 3.23 g/cm³", "Neighbours: Na has 9 O (6 at 2.83 and 3 at 3.22 Å). Al1 and Al4 have 6 O at 1.80 to 2.03 Å [AlO₆ octahedron, uneven bonds, angles 81 to 101°]. Al2 has 4 O (3 at 1.79 and 1 at 1.81 Å) [AlO₄ tetrahedron]. Al3 has 4 O (1 at 1.68 and 3 at 1.77 Å) [AlO₄ tetrahedron]. O1 has 2 Al at 1.68 Å (180° apart) and 3 Na at 3.22 Å. O2 has 3 Al at 1.80 Å. O3 and O4 have 4 Al at 1.79 to 2.03 Å. O5 has 3 Al (1 at 1.77 and 2 at 1.82 Å) and 1 Na at 2.83 Å. The shortest Al–Al distance is 2.78 Å and Na–Al 3.60 Å.", "Formation energy: −3.263 eV per atom, from bcc Na (space group Im-3m), fcc Al (space group Fm-3m) and O₂ molecules.", "Magnetism: no moments survive from a start with parallel spins.", "Band gap (r²SCAN+D4): 5.48 eV, direct, at Γ."]}, "run_times": {"this_calculation": ["The learned potential PET-MAD, first guess at the structure, which DFT may not use (58 atoms): 25 s on 4 vCPUs (AMD EPYC).", "r²SCAN+D4 single point (58 atoms, 16 k-points, spin-polarised): 8 s on 16 vCPUs (AMD EPYC).", "r²SCAN+D4 relaxation, 2 runs (58 atoms): 11 s (98 k-points, 3 steps) and 12 s (16 k-points, 8 steps) on 16 vCPUs.", "r²SCAN+D4 single point with band energies (58 atoms, 16 k-points, bands at 24 k-points): 16 s on 16 vCPUs (Intel Xeon).", "r²SCAN+D4 single point with band energies (58 atoms, 16 k-points, bands at 3 k-points): 12 s on 4 vCPUs (AMD EPYC).", "Together these used 15 vCPU-minutes."]}}